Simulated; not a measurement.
{"formula": "YZrRu4", "space_group": "F-43m", "property": "relaxed structure and formation energy", "method": {"name": "r²SCAN", "program": "dft", "known_error": "On alloys and other crystals with few anions or none in our tests, it missed measured formation enthalpies by 0.05 eV per atom and volumes by 1.5% on average. Its competing phases and elements may have used any of our builds. Put on one zero, their energies agreed within 0.13 meV per atom in nine of ten, but about one magnetic run in fifty ended in another state."}, "notes": ["A learned potential took the relaxation's first steps, and DFT finished it. No distortion of lower symmetry was looked for, except any that an order of spins or orbitals brings, so the crystal may be unstable against one.", "The hull is built from a list of measured and predicted phases of these elements, in the same method. Most of those were relaxed by a learned potential and then loosely by DFT, which in a few left the potential's cell as it was.", "In our tests the cohesive energies of 22 transition metals missed by 0.4 eV per atom on average, and a compound carries its elements' errors in proportion.", "The states at the Fermi level are averaged over about 0.1 eV.", "The formation energy is relative to hcp Y (ferromagnetic in r²SCAN, unlike the real metal; the moments lower that metal by about 40 meV per Y atom), ω-Zr (lower in r²SCAN than its usual form) and hcp Ru.", "Our list of phases has no other structure of this formula, so none was compared.", "This is the lowest state found from nine collinear starts."], "structure": {"cell": {"a": 7.411}, "sites": [["Y", "4a", 0, 0, 0], ["Zr", "4c", 0.25, 0.25, 0.25], ["Ru", "16e", 0.6247, 0.6247, 0.6247]], "relaxed_in": "r²SCAN", "before_relaxation": {"source": "a calculated one from the Alexandria database", "space_group": "F-43m", "cell": {"a": 7.463}, "sites": [["Y", "4a", 0, 0, 0], ["Zr", "4c", 0.25, 0.25, 0.25], ["Ru", "16e", 0.6247, 0.6247, 0.6247]]}}, "values": {"formation_energy_eV_per_atom": -0.315, "energy_above_hull_meV_per_atom": 82, "cohesive_energy_eV_per_atom": 6.15, "band_gap_eV": 0.0, "states_at_fermi_level_per_eV_per_atom": 0.55, "unenhanced_sommerfeld_coefficient_mJ_per_K2_per_mol_of_atoms": 1.29, "density_g_per_cm3": 9.54, "volume_Å3_per_atom": 16.96, "magnetic_order": "none", "dimensions_of_bonding": 3, "is_polar": false, "nearest_neighbours_Å": {"Ru–Ru": 2.61, "Y–Ru": 3.07, "Zr–Ru": 3.07}, "neighbours": {"Y": "12 Ru at 3.07 Å and 4 Zr at 3.21 Å", "Zr": "12 Ru at 3.07 Å and 4 Y at 3.21 Å", "Ru": "6 Ru (3 at 2.61 and 3 at 2.63 Å), 3 Zr at 3.07 Å and 3 Y at 3.07 Å [icosahedron]"}, "lowest_mixture_of_other_formulas": [{"formula": "YRu2", "space_group": "P6_3/mmc", "share_of_atoms": 0.5, "formation_energy_eV_per_atom": -0.314, "structure_is_from": "the Materials Project"}, {"formula": "ZrRu", "space_group": "Pm-3m", "share_of_atoms": 0.333, "formation_energy_eV_per_atom": -0.72, "structure_is_from": "the Materials Project"}, {"formula": "Ru", "share_of_atoms": 0.167}], "energy_above_that_mixture_meV_per_atom": 82}, "run_times": {"relaxation_and_ground_state": ["The learned potential PET-MAD, first guess at the structure, which DFT may not use (6 atoms): 11 s on 4 vCPUs (AMD EPYC).", "r²SCAN single point, 13 runs: from 6 s (6 atoms, 432 k-points, light settings) to 62 s (12 atoms, 256 k-points, spin-polarised, light settings) on 4 vCPUs (Intel Xeon), summing to 4.8 min.", "r²SCAN single point, 2 runs (12 atoms, spin-polarised): 16 s (216 k-points, light settings) and 25 s (512 k-points) on 16 vCPUs (Intel Xeon).", "r²SCAN relaxation (6 atoms, 7×7×7 k-mesh, 5 steps): 11 s on 4 vCPUs (Intel Xeon).", "r²SCAN single point with band energies (6 atoms, 432 k-points, bands at 83 k-points): 15 s on 4 vCPUs (Intel Xeon).", "Together these used 33 vCPU-minutes."]}}